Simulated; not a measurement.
{"series": "Loss of Me from SnMeₙ(NH2)₄₋ₙ as a radical, in the gas", "what_changes": "the number of Me ligands, n", "about": "These values are gathered from the members' own records, and the series may have further members that aren't given here. A pair of members is compared in the methods that have both. The methods disagree on it if two put it in opposite orders, each by more than any stated margin, and it's otherwise too close to tell if one is within that margin. Signs are counted likewise. A percentage is null where the mean size is within the margin. Agreement between methods doesn't show that they're right.", "quantities": [{"quantity": "the reaction's enthalpy at 298 K, in kJ/mol", "methods_and_checks": ["Single points, in Gaussian bases, on PBE0-D3(BJ) structures, with shared vibrational and spin–orbit terms. CCSD(T) is in a triple-zeta basis, with MP2's correction to quadruple zeta. A member may never have been made. The check that follows covers only the members that are marked as within it. On 36 measured main-group bond enthalpies (nearly all to H, halogens or alkyls, and none of them to Ga or In), ωB97M-V is off by a mean of 10 kJ/mol (3.1%), and passes the marks that were set beforehand."], "members": [{"member": "SnMe(NH2)3", "note": "It's within the check.", "ωB97M-V": 275.1, "PBE0-D3(BJ)": 260.6, "r²SCAN-D4": 235.5, "ωB97M(2)": 280.4, "CCSD(T)": 276.7}, {"member": "SnMe2(NH2)2", "note": "It's within the check.", "ωB97M-V": 280.0, "PBE0-D3(BJ)": 267.1, "r²SCAN-D4": 243.7, "ωB97M(2)": 285.2, "CCSD(T)": 281.0}, {"member": "SnMe3(NH2)", "note": "It's within the check.", "ωB97M-V": 282.7, "PBE0-D3(BJ)": 271.5, "r²SCAN-D4": 250.2, "ωB97M(2)": 287.6, "CCSD(T)": 283.6}, {"member": "SnMe4", "note": "It's within the check.", "ωB97M-V": 294.4, "PBE0-D3(BJ)": 284.9, "r²SCAN-D4": 266.1, "ωB97M(2)": 298.9, "CCSD(T)": 294.6}], "agreement": {"margin": 4.0, "all methods": {"on_each_member's_sign": {"agree": 4, "disagree": 0}, "on_each_pair's_order": {"agree": 5, "disagree": 0, "too_close_to_tell": 1}}, "PBE0-D3(BJ) against ωB97M-V": {"on_each_member's_sign": {"agree": 4, "disagree": 0}, "on_each_pair's_order": {"agree": 5, "disagree": 0, "too_close_to_tell": 1}, "mean_difference": -12.0, "mean_absolute_difference_as_percent_of_the_mean_size": 4.2, "mean_absolute_difference_in_changes_between_members_as_percent_of_their_mean_size": 27.6}, "r²SCAN-D4 against ωB97M-V": {"on_each_member's_sign": {"agree": 4, "disagree": 0}, "on_each_pair's_order": {"agree": 5, "disagree": 0, "too_close_to_tell": 1}, "mean_difference": -34.2, "mean_absolute_difference_as_percent_of_the_mean_size": 12.1, "mean_absolute_difference_in_changes_between_members_as_percent_of_their_mean_size": 62.2}, "ωB97M(2) against ωB97M-V": {"on_each_member's_sign": {"agree": 4, "disagree": 0}, "on_each_pair's_order": {"agree": 5, "disagree": 0, "too_close_to_tell": 1}, "mean_difference": 4.97, "mean_absolute_difference_as_percent_of_the_mean_size": 1.8, "mean_absolute_difference_in_changes_between_members_as_percent_of_their_mean_size": 4.5}, "CCSD(T) against ωB97M-V": {"on_each_member's_sign": {"agree": 4, "disagree": 0}, "on_each_pair's_order": {"agree": 5, "disagree": 0, "too_close_to_tell": 1}, "mean_difference": 0.925, "mean_absolute_difference_as_percent_of_the_mean_size": 0.3, "mean_absolute_difference_in_changes_between_members_as_percent_of_their_mean_size": 7.1}}}, {"quantity": "the length of the bond that breaks, in Å", "methods_and_checks": ["Relaxed in PBE0-D3(BJ), in the DFT code. On 33 measured gas-phase bond lengths, PBE0-D3(BJ) is off by a mean of 0.009 Å (0.5%), and passes the marks that were set beforehand."], "members": [{"member": "SnMe(NH2)3", "PBE0-D3(BJ)": 2.133}, {"member": "SnMe2(NH2)2", "PBE0-D3(BJ)": 2.132}, {"member": "SnMe3(NH2)", "PBE0-D3(BJ)": 2.152}, {"member": "SnMe4", "PBE0-D3(BJ)": 2.149}]}]}